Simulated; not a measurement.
{"fragment": "NHNH", "formula": "H2N2", "face": "Mo(111)", "about": "Part of a network of reactions for the thermal atomic layer deposition of Mo on itself. The slab was cut from the crystal at rev-vdW-DF2's lattice (a = 3.149 Å), and is 9.7 Å thick, with its lowest 50% of atoms held. In rev-vdW-DF2 its surface energy is 8% above that of the lowest face that was tried, (110). In rev-vdW-DF2's tests of this slab with Cl, CO and an adatom, a finer k-mesh than the energies' moved an energy of adsorption by up to 0.03 eV (1.5%), a wider cell (where the site was the same) by 0.010 eV (0.6%), and more held layers by 0.06 eV (3.7%), where the percentages are of those energies' mean size.", "method": "Plane-wave PAW DFT. rev-vdW-DF2 made the structures and vibrations, from starts that learned potentials proposed, and r²SCAN+rVV10, optB88-vdW and RPBE are single points on those structures. optB88-vdW is close kin to rev-vdW-DF2, so their agreement shows little, and RPBE has no dispersion, so it binds large fragments too weakly. A star marks what is adsorbed. Each fragment is alone in its cell on a clean face, where a film that grows is crowded and rough. Energies are electronic, with no zero-point energy unless they say so. The slab is Mo84, with its lowest 42 atoms held, in a cell of 1.20 nm² by 25 Å, with a dipole correction. Its k-mesh is 2×2 shifted for structures and 3×3 shifted for energies, which are extrapolated from a Gaussian smearing of 0.2 eV. Each energy had a search for lower electronic states. rev-vdW-DF2's also tested for a magnet, and the other methods have spin only where it found one. Free molecules and solids were relaxed in rev-vdW-DF2 too, in cells and meshes of their own, and each method has one cutoff for them and the slab. Atoms count as bonded within 1.22 times the sum of their covalent radii plus 0.1 Å, and hollows of different stacking aren't told apart. Wavenumbers are with the slab held still, so by the reduced mass the stretch of a bond to one of its atoms is too low, by up to about half where that atom is much the lighter.", "search": "The learned potential PET-MAD relaxed 40 starts, which were made by docking it at random sites. It then tried 16 changes to the lowest. Another learned potential relaxed 96 more starts. DFT relaxed 4 of the proposed structures.", "known_errors": ["Against 9 binding energies of H, O and small molecules on Ru, Rh and Ir, derived from measurements, the mean absolute error was 0.33 eV (29% of the mean size) in rev-vdW-DF2, 0.49 (43%) in r²SCAN+rVV10, 0.33 (29%) in optB88-vdW and 0.29 (25%) in RPBE. In rev-vdW-DF2, all of them were too strong. RPBE's error is mostly that of NH₃ and two alkanes, which it binds too weakly or not at all. In rev-vdW-DF2, 7 differences between them of over 0.2 eV (0.61 on average) were 25% off, and 100% had the right sign. So rev-vdW-DF2 missed our pass mark (0.2 eV and 25%, with differences under 50% off and 85% right in sign). Trends between faces are barely tested. No measured case had a halogen, a precursor or a large ligand, or was on Mo or a compound.", "A random 75 early fragments were searched again, about three times as hard and from another seed. In rev-vdW-DF2 that found a state over 0.1 eV lower (3% of a mean formation energy) in 6 of them, by at most 0.8 eV. The larger ones among them had had about 50 to 65 starts on PET-MAD, where later ones have 112."], "adsorption_energy_eV": {"reaction": "NHNH(g) → NHNH*", "rev-vdW-DF2": -3.03, "r²SCAN+rVV10": -3.29, "optB88-vdW": -2.99, "RPBE": -2.22, "range": "1.07 eV, 37% of their mean size (0.30 eV without RPBE)", "signs": "agree"}, "formation_energy_eV": {"reaction": "2 NH3(g) → NHNH* + 2 H2(g)", "rev-vdW-DF2": 0.22, "r²SCAN+rVV10": 0.29, "optB88-vdW": 0.18, "RPBE": 1.03, "range": "0.85 eV, 198% of their mean size (0.11 eV without RPBE)", "signs": "agree"}, "desorption": {"about": "Whole, by detailed balance with an ideal gas, assuming that every collision sticks with no barrier, on 15 sites a nm². It may react sooner. The adsorbate's atoms vibrate harmonically on a rigid slab, with imaginary modes and those under 50 cm⁻¹ raised to that, which understates the entropy of what is loosely bound.", "°C": [200, 300, 400], "rev-vdW-DF2_zero_point_change_on_adsorbing_eV": 0.06, "free_energy_of_adsorption_at_10_Pa_eV": {"rev-vdW-DF2": [-1.75, -1.49, -1.24], "r²SCAN+rVV10": [-2.01, -1.76, -1.5], "optB88-vdW": [-1.72, -1.46, -1.21], "RPBE": [-0.94, -0.69, -0.43]}, "log10_rate_constant_per_s": {"rev-vdW-DF2": [-14.5, -9.0, -5.2], "r²SCAN+rVV10": [-17.3, -11.3, -7.2], "optB88-vdW": [-14.1, -8.7, -4.9], "RPBE": [-5.9, -1.9, 0.8], "range": [11.4, 9.4, 8.0], "range_without_RPBE": [3.2, 2.6, 2.3]}}, "in_rev-vdW-DF2": {"bonded": "N to 2 Mo (×2)", "bonds_to_the_slab_Å": {"N1–Mo(s)": [2.13, 2.26], "N3–Mo(s)": [2.13, 2.25]}, "own_bonds_Å": {"N1–H2": 1.03, "N1–N3": 1.42, "N3–H4": 1.03}, "bader_charge_e": -0.85, "bader_charges_e": {"N1": -0.77, "H2": 0.35, "N3": -0.77, "H4": 0.35}, "work_function_eV": {"clean": 4.27, "with_it": 3.97}, "d_band_centre_of_the_bonded_atoms_when_clean_eV": -0.13, "largest_move_of_a_slab_atom_Å": 0.12, "wavenumbers_cm-1": "146 197 277 395 458 635 637 933 1261 1397 3272 3297", "poses_and_their_eV_above_it_on_the_structures_mesh": [["N to 2 Mo (×2)", 0.0], ["N to 1 Mo; N to 2 Mo", 0.06], ["N to 3 Mo (×2)", 0.17], ["N to 2 Mo (×2)", 0.18]], "structure_Å": "N1 0.00 0.00 1.41; H2 -0.78 -0.19 2.06; N3 0.26 1.39 1.41; H4 -0.39 1.85 2.06; Mo(s) -0.48 0.82 -0.63; Mo(s) 0.45 -1.60 0.09; Mo(s) 1.28 2.72 0.09"}, "run_times": ["a search for a fragment's poses with the learned potential PET-MAD (88 atoms): 189 s on 16 vCPUs (Intel Xeon).", "relaxations with a learned potential, and not DFT (88 atoms): 9 s on one shared H100.", "rev-vdW-DF2 relaxation of a slab, 5 runs (84 to 88 atoms): 71 to 297 s each on 16 vCPUs (AMD EPYC, Intel Xeon).", "rev-vdW-DF2 single point on a slab, with a search for lower electronic states, 4 runs (84 to 88 atoms): 55 to 929 s each on 16 vCPUs (AMD EPYC, Intel Xeon).", "r²SCAN+rVV10 single point on a slab, with a search for lower electronic states, 2 runs (84 to 88 atoms): 183 to 216 s each on 16 vCPUs (AMD EPYC).", "optB88-vdW single point on a slab, with a search for lower electronic states, 2 runs (84 to 88 atoms): 81 to 97 s each on 16 vCPUs (AMD EPYC, Intel Xeon).", "RPBE single point on a slab, with a search for lower electronic states, 2 runs (84 to 88 atoms): 74 to 168 s each on 16 vCPUs (AMD EPYC, Intel Xeon).", "rev-vdW-DF2 force constants of an adsorbate by finite differences in the DFT code (88 atoms): 800 s on 16 vCPUs (AMD EPYC)."]}